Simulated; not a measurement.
{"formula": "C11H16O5", "space_group": "P-1", "property": "refractive index and optical absorption", "method": {"name": "r²SCAN+rVV10 by independent particles, moved to HSE06's gap, without excitons, local fields, phonons or spin–orbit coupling", "program": "dft", "known_error": "In our tests on three crystals of molecules or rare-gas atoms the refractive index was 6 to 9% too high, partly because their relaxed cells are denser than the measured ones."}, "notes": ["The onsets rest on HSE06's gap, which is too narrow in such crystals, and leave out excitons, which lower a real edge and so take back much of that error, or reverse it. In our two tests, that gap lay 0.3 and 0.4 eV above the measured edge of absorption.", "Coordinates of k are in the reciprocal axes of the conventional cell.", "The remaining notes are on the crystal's structure and ground state.", "In a crystal of molecules, the gap in r²SCAN+rVV10 was typically 35 to 45% narrower than by G₀W₀ in our tests."], "caution": "Some of these results are doubtful; see the notes after them.", "structure": {"cell": {"a": 6.774, "b": 8.932, "c": 9.501, "alpha": 98.08, "beta": 104.15, "gamma": 104.46}, "sites": [["C", "2i", 0.0064, 0.2876, 0.1532], ["C", "2i", 0.0569, 0.697, 0.0085], ["C", "2i", 0.1034, 0.2623, 0.9174], ["C", "2i", 0.111, 0.8125, 0.6363], ["C", "2i", 0.1547, 0.3565, 0.8032], ["C", "2i", 0.1805, 0.7993, 0.7976], ["C", "2i", 0.19, 0.2145, 0.1653], ["C", "2i", 0.2871, 0.9022, 0.5831], ["C", "2i", 0.2925, 0.2695, 0.0476], ["C", "2i", 0.2921, 0.2873, 0.7244], ["C", "2i", 0.3798, 0.3834, 0.6253], ["H", "2i", 0.0162, 0.1308, 0.3848], ["H", "2i", 0.0071, 0.3546, 0.7233], ["H", "2i", 0.0252, 0.1372, 0.8599], ["H", "2i", 0.0449, 0.6943, 0.563], ["H", "2i", 0.0705, 0.4107, 0.2173], ["H", "2i", 0.1264, 0.0851, 0.1374], ["H", "2i", 0.2004, 0.1695, 0.6557], ["H", "2i", 0.2388, 0.4795, 0.8599], ["H", "2i", 0.255, 0.9181, 0.8692], ["H", "2i", 0.3017, 0.7376, 0.8119], ["H", "2i", 0.3031, 0.2464, 0.2758], ["H", "2i", 0.345, 0.9754, 0.4114], ["H", "2i", 0.3912, 0.1981, 0.018], ["H", "2i", 0.394, 0.3925, 0.0878], ["H", "2i", 0.4294, 0.2709, 0.8024], ["H", "2i", 0.4333, 0.6037, 0.4987], ["O", "2i", 0.2117, 0.6598, 0.0685], ["O", "2i", 0.2202, 0.9256, 0.4479], ["O", "2i", 0.3342, 0.5045, 0.6005], ["O", "2i", 0.4747, 0.9487, 0.6582], ["O", "2i", 0.5097, 0.3266, 0.5669]], "relaxed_in": "r²SCAN+rVV10", "starting_structure": "a measured one from the Crystallography Open Database"}, "values": {"refractive_index_at_long_wavelengths": 1.59, "electronic_permittivity": 2.53, "refractive_index_at_589_nm": 1.6, "refractive_index_at_589_nm_by_polarisation": {"at 44° from b": 1.56, "at 39° from c": 1.61, "at 45° from a": 1.64}, "birefringence_at_long_wavelengths": 0.072, "birefringence_at_589_nm": 0.075, "abbe_number": 66, "onset_of_direct_absorption_at_1_per_μm_eV": 6.83, "onset_above_band_gap_eV": 1.74, "onset_of_direct_absorption_at_10_per_μm_eV": 7.56, "direct_absorption_at_589_nm_per_μm": 0, "efficiency_of_an_ideal_solar_cell_0.5_μm_thick_by_direct_absorption_percent": 0.0}, "ground_state": {"method": "r²SCAN+rVV10", "program": "dft", "energy_above_hull_meV_per_atom": 122, "magnetic_order": "none"}, "notes_on_the_results": {"notes": ["Every transition is moved up by 1.31 eV, which makes the least direct gap 5.11 eV, as in HSE06. The band gap in HSE06 is 5.09 eV, and without phonons nothing is absorbed between the two.", "The transition across r²SCAN+rVV10's least direct gap, at the zone-boundary point k = (0.5, 0, −0.5), is forbidden or nearly so: its Kane energy 2|p|²/m is under 0.01 eV. No transition at that point up to 3.0 eV higher has a mean Kane energy of 1 eV.", "Direct absorption that is under 1 per μm, but can still matter in a thick piece, begins at the least direct gap of 5.11 eV.", "Some polarisation reaches 1 per μm at 6.53 eV, but from 6.59 to 6.78 eV none does, and only at 7.16 eV do they all. The first polarisation lies along c and the last at 47° from b, 82° apart. In between, the strongest absorption falls back to 0.29 per μm, at 6.95 eV.", "Up to 12 eV, the mean ε₂, smoothed by 0.1 eV, has a peak of 2.4 at 8.6 eV.", "A weaker band lies below the main absorption, and the onset at 1 per μm may be either's.", "The remaining notes are on the crystal's structure and ground state.", "Its volume ends 10% smaller than in the measured structure from which it began. The calculation leaves out thermal and zero-point expansion."]}, "run_times": {"this_property": ["HSE06 single point with band energies (64 atoms, 12 k-points, bands at 6 k-points): 15 s on 16 vCPUs (AMD EPYC).", "r²SCAN+rVV10 single point with independent-particle optics (64 atoms, 36 k-points, 229 bands, k·p interpolation between the k-points): 73 s on 16 vCPUs (Intel Xeon).", "r²SCAN+rVV10 single point with independent-particle optics (64 atoms, 36 k-points, 1 k-point for the optics, 91 empty bands): 20 s on 16 vCPUs (AMD EPYC).", "Together these used 29 vCPU-minutes."]}}